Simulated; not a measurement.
{"formula": "Na2(SH)I", "space_group": "P2_1/m", "property": "effective masses", "method": {"name": "r²SCAN without spin–orbit coupling or phonons, as the bare bands' conductivity masses, averaged over each edge's carriers at 300 K", "program": "The DFT code and BoltzTraP2 26.3.1", "known_error": "In our tests against HSE06 with spin–orbit coupling, r²SCAN's mean masses were 8% off for the electrons of 12 semiconductors and 13% off for the holes of nine, which were mostly too light."}, "notes": ["A carrier's mass is the harmonic mean over directions.", "The distance to the next band is the least at one k-point, among the states within 0.1 eV of the edge.", "Spin–orbit coupling on its heavy atoms can change the masses markedly.", "The remaining notes are on the crystal's structure and ground state.", "The gap in r²SCAN is typically 20 to 30% too narrow, by our tests.", "With spin–orbit coupling a gap in r²SCAN is usually too narrow, so it needn't be nearer the real one than the gap without."], "structure": {"cell": {"a": 7.153, "b": 4.505, "c": 7.831, "beta": 111.41}, "sites": [["Na", "2e", 0.2011, 0.25, 0.474], ["Na", "2e", 0.7946, 0.25, 0.0051], ["H", "2e", 0.2038, 0.25, 0.8156], ["S", "2e", 0.0016, 0.25, 0.7506], ["I", "2e", 0.5028, 0.25, 0.2516]], "relaxed_in": "r²SCAN", "starting_structure": "a calculated one from the Alexandria database"}, "values": {"electron_mass_mₑ": 0.32, "electron_masses_by_direction_mₑ": {"at 2° from the normal to the bc plane": 0.36, "across that direction": 0.31}, "electron_density_of_states_mass_mₑ": 0.32, "effective_density_of_conduction_states_at_300_K_per_cm3": 4.5e+18, "conduction_bottom_at": "Γ", "distance_to_the_next_conduction_band_eV": 0.6, "hole_mass_mₑ": 1.5, "hole_masses_by_direction_mₑ": {"along b": 1.1, "at 3° from c": 1.2, "at 3° from the normal to the bc plane": 3.3}, "hole_density_of_states_mass_mₑ": 3.5, "effective_density_of_valence_states_at_300_K_per_cm3": 1.6e+20, "valence_top_at": "Γ", "distance_to_the_next_valence_band_eV": 0.0}, "ground_state": {"method": "r²SCAN", "program": "dft", "energy_above_hull_meV_per_atom": 0, "magnetic_order": "none"}, "run_times": {"this_property": ["r²SCAN single point with band energies (10 atoms, 50 k-points, bands at 72 k-points): 15 s on 4 vCPUs (Intel Xeon).", "r²SCAN single point with band energies, 4 runs (10 atoms, 50 k-points): from 7 s (bands at 320 k-points) to 28 s (bands at 261 k-points) on 16 vCPUs, summing to 76 s.", "BoltzTraP2, band interpolation and Boltzmann transport (10 atoms, 7 bands, 588 irreducible k-points): 12 s on 4 vCPUs (Intel Xeon).", "Together these used 22 vCPU-minutes."]}}